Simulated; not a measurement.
{"formula": "SrGeSe2", "space_group": "Pmc2_1", "property": "dielectric response", "method": {"name": "r²SCAN perturbation theory for the field, and r²SCAN+rVV10 finite displacements for the vibrations, at 0 K", "program": "dft", "known_error": "In our tests against measurements, in r²SCAN, electronic permittivities of main-group and closed-shell compounds were typically 4% too high (65 crystals), and static ones from 20 to 40 were 16% off (20, mostly measured at room temperature)."}, "notes": ["In our tests on crystals that have gaps under 1.5 eV and no Pb or Bi, the electronic permittivity was up to 40% off.", "The indices and the reflectance, at normal incidence, hold well below the gap and above the vibrations, and the polarisability is by Clausius and Mossotti's relation. A single permittivity is a mean over directions, and the single index and the reflectance follow from the mean electronic permittivity. The principal indices are listed lowest first, and the birefringence is their spread.", "Tensors have x along a and y in the plane of a and b, and a Born tensor is that of the atom at its site's listed position, with a row for each direction of the field. An element's sites are numbered in the structure's order.", "The listed frequencies are harmonic, at Γ and transverse, with each degenerate set given once. Stability away from Γ wasn't calculated.", "The static permittivity is for a cell that keeps its shape, so it leaves out any part from a piezoelectric strain."], "caution": "Some of these results are doubtful; see the notes after them.", "values": {"static_permittivity": 22.4, "electronic_permittivity": 9.65, "ionic_permittivity": 12.7, "refractive_index": 3.11, "principal_refractive_indices": [2.744, 2.95, 3.568], "birefringence": 0.823, "reflectance_below_the_gap": 0.263, "electronic_polarisability_Å3_per_formula_unit": 18.3, "static_permittivity_tensor": [[40.1, 0, 0], [0, 12.5, 0], [0, 0, 14.6]], "electronic_permittivity_tensor": [[12.7, 0, 0], [0, 8.7, 0], [0, 0, 7.53]], "born_charges_e": [{"site": "Sr", "mean": 2.57, "tensor": [[2.27, 0, 0], [0, 2.51, -0.17], [0, 0.07, 2.92]]}, {"site": "Ge", "mean": 2.41, "tensor": [[4.27, 0, 0], [0, 1.44, -0.75], [0, -0.75, 1.53]]}, {"site": "Se1", "mean": -2.87, "tensor": [[-4.83, 0, 0], [0, -2.15, -0.07], [0, -0.19, -1.63]]}, {"site": "Se2", "mean": -2.11, "tensor": [[-1.71, 0, 0], [0, -1.79, 0.25], [0, 0.17, -2.82]]}], "infrared_active_frequencies_cm-1": [49, 61, 75, 78, 92, 106, 108, 120, 134, 138, 163, 164, 166, 173, 175, 249, 263], "permittivity_that_each_adds": [0.16, 0.0, 1.22, 0.12, 0.12, 7.47, 1.27, 0.0, 0.56, 0.03, 0.19, 0.44, 0.01, 0.11, 0.78, 0.23, 0.03], "other_optical_frequencies_cm-1": [49, 65, 102, 164], "highest_polar_longitudinal_frequency_cm-1": 265}, "structure": {"cell": {"a": 4.204, "b": 4.282, "c": 11.469}, "sites": [["Sr", "2a", 0, 0.2165, 0], ["Ge", "2b", 0.5, 0.3665, 0.2294], ["Se", "2a", 0, 0.2639, 0.718], ["Se", "2b", 0.5, 0.2851, 0.4377]], "relaxed_in": "r²SCAN+rVV10", "starting_structure": "a calculated one from the Open Quantum Materials Database"}, "ground_state": {"method": "r²SCAN+rVV10", "program": "dft", "energy_above_hull_meV_per_atom": 42, "magnetic_order": "none"}, "notes_on_the_results": {"notes": ["The least direct gap is only 0.97 eV in r²SCAN+rVV10, whose gaps are usually too narrow, so the electronic permittivity and the figures that grow with it may be too large. In our tests r²SCAN's ε∞ was 7% above measurement in GaAs, but 29% in Cu₂O, whose band edge has d states.", "Of the 12.7 that the ions add to the mean permittivity, 7.47 comes from the vibration at 106 cm⁻¹ (kinetic energy 63% Ge and 36% Se), 1.27 from that at 108 cm⁻¹ (55% Sr, 31% Se and 13% Ge) and 1.22 from that at 75 cm⁻¹ (57% Se, 29% Sr and 14% Ge). The lowest vibration that adds 0.1 or more is at 49 cm⁻¹ (50% Se, 25% Ge and 25% Sr), and adds 0.16. The polar vibrations' mean frequency, weighted by what each adds and taken over inverse squares, is 104 cm⁻¹.", "The lowest optical vibration's kinetic energy is 50% Se, 25% Ge and 25% Sr, and the highest one's 51% Ge and 47% Se.", "The remaining notes are on the crystal's structure and ground state.", "At its size, the gap in r²SCAN+rVV10 is typically 20 to 40% too narrow, by our tests, and can be under half the real one."]}, "run_times": {"this_property": ["r²SCAN+rVV10 finite-difference Γ-point phonons with their ground state (8 atoms, 100 k-points): 82 s on 4 vCPUs (AMD EPYC 9R45).", "r²SCAN DFPT permittivity and Born charges with their ground state (8 atoms, 100 k-points, 864-point k-mesh for the density and further k-points of its own for the field's response): 2.6 min on 4 vCPUs (Intel Xeon 6975P-C).", "Together these used 16 vCPU-minutes."]}}